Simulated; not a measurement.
{"formula": "Pd4Cu3Au2", "space_group": "C2/m", "property": "optical response and colour of a metal", "method": {"name": "r²SCAN", "program": "dft", "known_error": "In our tests on 21 metals, its reflectance near 633 nm missed the measured one by 4 percentage points in the median, but by 19 to 28 in copper, TiN and AuAl₂, and in an earlier test by 38 in VN."}, "notes": ["The spectrum is that of independent particles, without local fields or spin–orbit coupling. The free electrons' damping isn't calculated, but taken as 0.1 eV. The transitions between bands are smeared by 0.1 eV, and their lifetimes, which would smooth peaks and dips, are left out.", "A reflectance is a flat surface's at normal incidence, and the colour is that of its mirror reflection in daylight. They and ε are means over polarisations. The film is free-standing and has that mean ε, and the sunlight is AM1.5G. The sphere is far smaller than the wavelength, and a value for a range is a mean over photon energy.", "r²SCAN puts the filled d bands of Cu and Au too high, so any transitions from them begin too low, in a true metal by some tenths of an eV.", "The lowest plasmon is taken as the first energy at which ε₁ rises through zero with an ε₂ under 2, or under 5 if that zero is sharp."], "structure": {"cell": {"a": 8.652, "b": 3.934, "c": 8.12, "beta": 109.9}, "sites": [["Pd", "4i", 0.0155, 0, 0.3425], ["Pd", "4i", 0.3381, 0, 0.1124], ["Cu", "2a", 0, 0, 0], ["Cu", "4i", 0.3418, 0, 0.4427], ["Au", "4i", 0.3232, 0, 0.7673]], "relaxed_in": "r²SCAN", "starting_structure": "a calculated one from the Alexandria database"}, "values": {"unscreened_plasma_energy_of_free_electrons_eV": 5.14, "least_unscreened_plasma_energy_over_polarisations_eV": 4.86, "polarisation_of_plasmon_and_onset": "in the direction in which the crystal conducts best", "lowest_plasmon_eV": null, "interband_onset_eV": null, "reflectance_percent": {"450 nm": 53, "550 nm": 59, "633 nm": 63, "650 nm": 64}, "permittivity_at_633_nm": {"ε1": -8.6, "ε2": 17}, "interband_ε2": {"0.5 eV": 45, "0.75 eV": 41, "1 eV": 46, "1.25 eV": 32, "1.5 eV": 24, "2 eV": 17, "3 eV": 11, "5 eV": 5.3}, "plasmonic_quality_−ε1/ε2_at_633_nm": 0.5, "colour_CIELAB": {"L*": 82, "a*": 1, "b*": 6, "C*": 6}, "sunlight_absorbed_by_an_opaque_piece_percent": 34, "daylight_through_a_10_nm_film_percent": 28, "width_of_hyperbolic_range_eV": 0.0, "absorption_of_a_small_sphere_in_water_um2_per_um3": {"400 to 700 nm": 20, "700 to 1350 nm": 4.4}, "mean_interband_ε2_from_800_to_2500_nm": 38}, "ground_state": {"method": "r²SCAN", "program": "dft", "energy_above_hull_meV_per_atom": 23, "magnetic_order": "none"}, "notes_on_the_results": {"notes": ["The free electrons' plasma energy is 5.14 eV (5.6 at 28° from a, 4.9 along b and 4.9 at 48° from c). The plasmon is given for light polarised in the direction in which the crystal conducts best. That polarisation's ε₁ first rises through zero at 6.97 eV, but with an ε₂ of 3.1 that is too damped to count as a plasmon. With such a loss a zero counts only if its width is under a fifth of its energy, and this one's width is more than that energy. That polarisation has no plasmon up to 24 eV.", "For light polarised in the direction in which the crystal conducts best, the ε₂ of the transitions between bands is already over 1 at 0.3 eV, the lowest energy that is looked at, so no onset is given.", "At 633 nm, depending on the polarisation, the reflectance runs from 62 to 65%, a contrast of 3 points.", "The absorption of a small sphere of it in water has no strong, clear peak between 0.5 and 5 eV, but rises to 87 μm² per μm³ by 5 eV. The sphere's plasmon needs ε₁ near −3.5 and a small ε₂.", "From 6.87 eV to 7.07 eV, ε₁ is negative for one polarisation and positive for another. But to count as hyperbolic it has to be larger in size than ε₂ in both, and no such range is 0.05 eV wide. Within that stretch it comes nearest at 6.97 eV, where ε is −0.10 + 3.2i along c and 0.10 + 3.2i perpendicular to the bc plane."]}, "run_times": {"this_property": ["r²SCAN single point with independent-particle optics (9 atoms, 540 k-points, 146 bands, k·p interpolation between the k-points): 94 s on 16 vCPUs (AMD EPYC)."]}}